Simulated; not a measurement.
{"series": "Loss of OEt from Bi(OEt)Z2 as a radical, in the gas", "what_changes": "the ligand Z, which stays", "about": "These values are gathered from the members' own records, and the series may have further members that aren't given here. A pair of members is compared in the methods that have both. The methods disagree on it if two put it in opposite orders, each by more than any stated margin, and it's otherwise too close to tell if one is within that margin. Signs are counted likewise. A percentage is null where the mean size is within the margin. Agreement between methods doesn't show that they're right.", "quantities": [{"quantity": "the reaction's enthalpy at 298 K, in kJ/mol", "methods_and_checks": ["Single points, in Gaussian bases, on PBE0-D3(BJ) structures, with shared vibrational and spin–orbit terms. CCSD(T) is in a triple-zeta basis, with MP2's correction to quadruple zeta. A member may never have been made. The check that follows covers only the members that are marked as within it. On 36 measured main-group bond enthalpies (nearly all to H, halogens or alkyls, and none of them to Ga or In), ωB97M-V is off by a mean of 10 kJ/mol (3.1%), and passes the marks that were set beforehand."], "members": [{"member": "BiH2(OEt) (Z = H)", "ωB97M-V": 223.6, "PBE0-D3(BJ)": 215.9, "r²SCAN-D4": 213.6, "ωB97M(2)": 236.4, "CCSD(T)": 236.7}, {"member": "BiMe2(OEt) (Z = Me)", "ωB97M-V": 244.5, "PBE0-D3(BJ)": 234.9, "r²SCAN-D4": 233.4, "ωB97M(2)": 257.0, "CCSD(T)": 257.5}, {"member": "BiCl2(OEt) (Z = Cl)", "ωB97M-V": 246.5, "PBE0-D3(BJ)": 238.8, "r²SCAN-D4": 240.0, "ωB97M(2)": 263.1, "CCSD(T)": 263.2}, {"member": "Bi(OEt)3 (Z = OEt, ethoxo)", "ωB97M-V": 266.0, "PBE0-D3(BJ)": 254.6, "r²SCAN-D4": 254.5, "ωB97M(2)": 278.6, "CCSD(T)": 280.7}], "agreement": {"margin": 4.0, "all methods": {"on_each_member's_sign": {"agree": 4, "disagree": 0}, "on_each_pair's_order": {"agree": 5, "disagree": 0, "too_close_to_tell": 1}}, "PBE0-D3(BJ) against ωB97M-V": {"on_each_member's_sign": {"agree": 4, "disagree": 0}, "on_each_pair's_order": {"agree": 5, "disagree": 0, "too_close_to_tell": 1}, "mean_difference": -9.1, "mean_absolute_difference_as_percent_of_the_mean_size": 3.7, "mean_absolute_difference_in_changes_between_members_as_percent_of_their_mean_size": 10.1}, "r²SCAN-D4 against ωB97M-V": {"on_each_member's_sign": {"agree": 4, "disagree": 0}, "on_each_pair's_order": {"agree": 5, "disagree": 0, "too_close_to_tell": 1}, "mean_difference": -9.77, "mean_absolute_difference_as_percent_of_the_mean_size": 4.0, "mean_absolute_difference_in_changes_between_members_as_percent_of_their_mean_size": 12.5}, "ωB97M(2) against ωB97M-V": {"on_each_member's_sign": {"agree": 4, "disagree": 0}, "on_each_pair's_order": {"agree": 5, "disagree": 0, "too_close_to_tell": 1}, "mean_difference": 13.6, "mean_absolute_difference_as_percent_of_the_mean_size": 5.6, "mean_absolute_difference_in_changes_between_members_as_percent_of_their_mean_size": 9.7}, "CCSD(T) against ωB97M-V": {"on_each_member's_sign": {"agree": 4, "disagree": 0}, "on_each_pair's_order": {"agree": 5, "disagree": 0, "too_close_to_tell": 1}, "mean_difference": 14.4, "mean_absolute_difference_as_percent_of_the_mean_size": 5.9, "mean_absolute_difference_in_changes_between_members_as_percent_of_their_mean_size": 9.8}}}, {"quantity": "the length of the bond that breaks, in Å", "methods_and_checks": ["Relaxed in PBE0-D3(BJ), in the DFT code. On 33 measured gas-phase bond lengths, PBE0-D3(BJ) is off by a mean of 0.009 Å (0.5%), and passes the marks that were set beforehand."], "members": [{"member": "BiH2(OEt) (Z = H)", "PBE0-D3(BJ)": 2.063}, {"member": "BiMe2(OEt) (Z = Me)", "PBE0-D3(BJ)": 2.078}, {"member": "BiCl2(OEt) (Z = Cl)", "PBE0-D3(BJ)": 2.026}, {"member": "Bi(OEt)3 (Z = OEt, ethoxo)", "PBE0-D3(BJ)": 2.058}]}]}